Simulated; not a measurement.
{"formula": "Ba3Ni4As4", "space_group": "Pmmm", "property": "electric field gradients and quadrupole couplings", "method": {"name": "r²SCAN", "program": "our DFT code", "known_error": "In our tests on 74 crystals, none a known magnet or with a U, 83 quadrupole couplings lay typically 10% from the measured ones, but small ones can be far off, and in four salts with nearly degenerate d orbitals Fe's Mössbauer splittings were mostly 1.6 to 3 times too large."}, "notes": ["The gradients are for atoms at rest. Vzz is the tensor's principal value of largest size. A coupling is the size of eQVzz/h, for the isotope's tabulated quadrupole moment Q (Stone, IAEA, INDC(NDS)-0833, 2021). A site's number counts its element's sites in the structure's order.", "The gradients are those of the magnetic state, whose order, uneven filling of the orbitals or slight distortion can give a site a gradient or an asymmetry that the structure's symmetry forbids. Where it makes a site's atoms differ, the largest is given. An NQR line leaves out the hyperfine field of that order, which would split it."], "caution": "Some of these results are doubtful; see the notes after them.", "values": {"sites": {"Ba1": {"Vzz_1e21_V_per_m2": -4.63, "asymmetry": 0.19, "isotope": "137Ba", "quadrupole_coupling_size_MHz": 26.4, "highest_NQR_line_MHz": 13.3}, "Ba2": {"Vzz_1e21_V_per_m2": 8.35, "asymmetry": 0.47, "isotope": "137Ba", "quadrupole_coupling_size_MHz": 47.7, "highest_NQR_line_MHz": 24.7}, "Ni1": {"Vzz_1e21_V_per_m2": -7.48, "asymmetry": 0.23, "isotope": "61Ni", "quadrupole_coupling_size_MHz": 29.3, "highest_NQR_line_MHz": 14.8}, "Ni2": {"Vzz_1e21_V_per_m2": -6.04, "asymmetry": 0.29, "isotope": "61Ni", "quadrupole_coupling_size_MHz": 23.7, "highest_NQR_line_MHz": 12.0}, "Ni3": {"Vzz_1e21_V_per_m2": -2.09, "asymmetry": 0.05, "isotope": "61Ni", "quadrupole_coupling_size_MHz": 8.18, "highest_NQR_line_MHz": 4.09}, "As1": {"Vzz_1e21_V_per_m2": 7.97, "asymmetry": 0.53, "Vzz_axis": "along c (along its bonds to As and Ni)", "isotope": "75As", "quadrupole_coupling_size_MHz": 59.9, "highest_NQR_line_MHz": 31.3}, "As2": {"Vzz_1e21_V_per_m2": 23.2, "asymmetry": 0.2, "Vzz_axis": "along c", "isotope": "75As", "quadrupole_coupling_size_MHz": 174, "highest_NQR_line_MHz": 87.6}}}, "structure": {"cell": {"a": 4.15, "b": 4.531, "c": 12.601}, "sites": [["Ba", "1a", 0, 0, 0], ["Ba", "2s", 0.5, 0, 0.3018], ["Ni", "1c", 0, 0, 0.5], ["Ni", "1h", 0.5, 0.5, 0.5], ["Ni", "2r", 0, 0.5, 0.1967], ["As", "2r", 0, 0.5, 0.3912], ["As", "2t", 0.5, 0.5, 0.1149]], "relaxed_in": "r²SCAN", "starting_structure": "a calculated one from the Open Quantum Materials Database"}, "ground_state": {"method": "r²SCAN", "program": "our DFT code", "energy_above_hull_meV_per_atom": 174, "magnetic_order": "antiferromagnetic", "kind_of_order_is_decided_in_this_method": false}, "notes_on_the_results": {"notes": ["By Löwdin's projections, As1's p orbital along the axis of Vzz holds 1.16 electrons, and the two across it 1.30 each on average; As2's p orbital along the axis of Vzz holds 1.05 electrons, and the two across it 1.37 each on average. These counts move charge from anions to cations, so they compare only between sites with like neighbours, and to about 0.03 electron. In our tests such counts followed large changes of a gradient, but not always those of about 10%.", "The gradient at Ni1, Ni2 and Ni3 is less sure than the known error says. In our repeats of gradients over 0.3 × 10²¹ V/m² that passed our other checks, our DFT code's and VASP's sizes differed by over a quarter at 17 of 48 sites of Ni and 12 of 44 of Ir, against 4% of all others.", "At Ba1, Ba2, Ni1, Ni2 and Ni3, a coarser mesh of k-points may change the gradient by up to a quarter, or by 0.04 × 10²¹ V/m² where it is small.", "The remaining notes are on the crystal's structure and ground state.", "The magnetic order is undecided, since the lowest states are too close to rank with confidence. Only some starts reach its moments, and DFT often gives such a metal moments that the real one lacks, so this one's may not be real."]}, "run_times": {"this_property": ["Our DFT code, r²SCAN single point with electric field gradients, 2 runs (22 atoms, spin-polarised): 2.8 min (189 k-points) and 7.8 min (448 k-points) on 16 vCPUs (Intel Xeon).", "Our DFT code, r²SCAN single point (22 atoms, 189 k-points, spin-polarised): 4.3 min on 16 vCPUs (Intel Xeon).", "Together these used 4.0 vCPU-hours."]}}